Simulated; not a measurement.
{"formula": "TaV2Al", "space_group": "P4/mmm", "property": "orbital make-up of the electronic states", "method": {"name": "r²SCAN, with Löwdin's projections of the states", "program": "our DFT code", "known_error": "In our tests on 61 crystals, our DFT code and VASP agreed within 0.05 eV on a centre and 1 point on a share nine times in ten, but another choice of orbitals often changes a share by 10 to 60% of itself, and typically moves a centre by 0.1 eV, or by 0.3 for an early metal's d and 0.7 for a metal's p."}, "notes": ["Our DFT code projects the states on free atoms' orbitals, made orthogonal by Löwdin's method, and our own script averages over energy, so counts and shares are approximate.", "A shell's centre is the mean energy of the middle 80% of its filled states, over all its element's atoms, and its marks are the means around their 10% and 90% points. Its count includes its share of the bonds, so a formally empty shell has one too.", "Energies are from the Fermi level, and states are counted down to −17 eV. A shell may have gaps between its marks, so its centre is a mean and needn't be a level. Weight in a distant band can pull a mark far out, and the centre too.", "Densities of states are of both spins, and are converged to about 5%, except beside narrow peaks and in dips. Those at the Fermi level are averaged over about 0.1 eV, so beside a steep edge they take in its tail.", "The rest of the states lies in shells that aren't named, such as most elements' outer s, or in no orbital, as between the atoms. Most metals' empty p shells aren't projected on, so their neighbours' counts and shares take in part of that weight.", "These states are calculated without spin–orbit coupling, which would split Ta 5d.", "The remaining notes are on the crystal's structure and ground state.", "r²SCAN can give a metal moments that are too large, or that the real one lacks, and can choose the wrong order.", "r²SCAN's large moments on V made several metals' volumes over 5% too large in our tests."], "structure": {"cell": {"a": 4.351, "c": 3.27}, "sites": [["Ta", "1a", 0, 0, 0], ["V", "2e", 0, 0.5, 0.5], ["Al", "1c", 0.5, 0.5, 0]], "relaxed_in": "r²SCAN", "starting_structure": "a calculated one from the Alexandria database"}, "values": {"filled_shells": {"Ta 5d": {"electrons_per_atom": 4.2, "centre_eV": -2.13, "lower_mark_eV": -4.1, "upper_mark_eV": -0.8}, "V 3d": {"electrons_per_atom": 3.9, "centre_eV": -1.76, "lower_mark_eV": -3.6, "upper_mark_eV": -0.6}, "Al 3p": {"electrons_per_atom": 2.5, "centre_eV": -2.84, "lower_mark_eV": -5.5, "upper_mark_eV": -0.9}}, "states_at_the_fermi_level_per_eV_per_atom": 0.25, "mean_states_per_eV_per_atom_in_ranges_from_the_fermi_level": {"−1.5 to 0 eV": 0.95, "−0.3 to 0 eV": 0.26, "0 to 0.3 eV": 0.26, "0 to 1.5 eV": 0.82}, "shares_at_the_fermi_level_percent": {"V 3d": 44, "Ta 5d": 37, "Al 3p": 2, "the rest": 16}, "states_at_the_fermi_level_per_eV_per_atom_of_its_element": {"Ta 5d": 0.37, "V 3d": 0.22, "Al 3p": 0.02}}, "ground_state": {"method": "r²SCAN", "program": "our DFT code", "energy_above_hull_meV_per_atom": 69, "magnetic_order": "antiferromagnetic"}, "notes_on_the_results": {"notes": ["Within 1.5 eV of the Fermi level the density of states, per eV and atom and averaged over about 0.1 eV, is highest (1.68) at +1.30 eV. Within 1.5 eV of the Fermi level it is lowest (0.25) at +0.05 eV.", "The remaining notes are on the crystal's structure and ground state.", "The crystal lies 69 meV per atom above another structure of this formula, one built by analogy with a form of Mn₂TaAl, in space group Fm-3m."]}, "run_times": {"this_property": ["Our DFT code, r²SCAN single point with density of states (8 atoms, 384 k-points, 2,250-point k-mesh for the density of states, spin-polarised): 20 s on 16 vCPUs (AMD EPYC)."]}}